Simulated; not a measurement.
{"formula": "FeCuSb", "space_group": "P4/nmm", "property": "Bader charges", "method": {"name": "r²SCAN, with Bader's analysis of the density", "program": "our DFT code", "known_error": "In our tests on over 100 crystals, our DFT code's and VASP's mean charges of an element differed by 0.01 e in the median, and by about 0.3 e at most, in perchlorates, where our DFT code's match a calculation with all the electrons."}, "notes": ["A Bader charge is not an oxidation state: in a salt it's usually smaller, and in an alloy it also counts how the atoms share the space.", "Our own script averages the atoms' charges, and gives any maximum of the density on a bond between two like atoms of a non-metal or metalloid to those atoms.", "Electrons between the atoms, as in an electride, count as an atom's unless the density has a maximum there.", "The values leave out spin–orbit coupling.", "The remaining notes are on the crystal's structure and ground state.", "r²SCAN puts the magnetic metals Cr, Fe and Co too low in energy beside many of their compounds, so one that has been made can seem unstable, most of all where that element is among its competing phases.", "In square sheets of Fe in tetrahedra, r²SCAN gives moments that are too large, and often a gap. Real crystals with such sheets are mostly metals, with smaller moments or, as in FeSe and LiFeAs, no magnetic order.", "r²SCAN can give a metal moments that are too large, or that the real one lacks, and can choose the wrong order."], "values": {"mean_charges_e": {"Fe": 0.28, "Cu": -0.11, "Sb": -0.18}, "mean_basin_volumes_Å3": {"Fe": 12.0, "Cu": 13.2, "Sb": 22.6}}, "structure": {"origin_choice": 2, "cell": {"a": 3.872, "c": 6.382}, "sites": [["Fe", "2a", 0.75, 0.25, 0], ["Cu", "2c", 0.25, 0.25, 0.2774], ["Sb", "2c", 0.25, 0.25, 0.6965]], "relaxed_in": "r²SCAN", "starting_structure": "a calculated one from the Materials Cloud three-dimensional crystals database, as copied in the data set Massive Atomic Diversity"}, "ground_state": {"method": "r²SCAN", "program": "our DFT code", "energy_above_hull_meV_per_atom": 45, "magnetic_order": "ferromagnetic"}, "run_times": {"this_property": ["Our DFT code, r²SCAN single point with Bader charges (6 atoms, 968 k-points, spin-polarised): 36 s on 4 vCPUs (AMD EPYC)."]}}